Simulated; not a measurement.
{"formula": "TiTa6Sn", "space_group": "Amm2", "property": "Mössbauer parameters", "of": {"nucleus": "119Sn"}, "method": {"name": "r²SCAN", "program": "dft", "known_error": "In our tests its isomer shifts missed 27 measured ones by 0.12 mm/s on average, and its splittings were typically a quarter off, and too large for tin(II)."}, "notes": ["The parameters are for atoms at rest. Velocities are for the γ ray of 23.87 keV. The splitting has the sign of eQVzz, for the excited level's tabulated quadrupole moment Q of −132 mb (Stone, IAEA, INDC(NDS)-0833, 2021).", "The hyperfine field rests on the calculated magnetic order, leaves out its orbital and dipolar parts, and isn't given as a value. At Sb in Pd₂MnSb it was 15% too large (Phys. Rev. C 13, OSTI 7362589).", "The isomer shift is against CaSnO₃ or SnO₂, from the density at the nucleus by a straight line that is fitted to the measured shifts of 27 sites. How well it ranks similar crystals hasn't been tested.", "Spin–orbit coupling is left out, which can move the gradients at and beside Ta and Sn. In our tests it moved some heavy elements' by next to nothing, and Bi's in Bi₂Se₃ by over half.", "The gradients are those of the magnetic state, whose order, uneven filling of the orbitals or slight distortion can give a site a gradient or an asymmetry that the structure's symmetry forbids."], "caution": "The crystal's structure or ground state is in some doubt; see the notes after the results.", "values": {"sites": {"Sn": {"isomer_shift_mm_per_s": 1.43, "quadrupole_splitting_mm_per_s": 0.07, "Vzz_1e21_V_per_m2": -0.76, "asymmetry": 0.45, "Vzz_axis": "along b", "contact_hyperfine_field_T": null}}}, "structure": {"cell": {"a": 3.424, "b": 9.25, "c": 9.235}, "sites": [["Ti", "2a", 0, 0, 0], ["Ta", "2a", 0, 0, 0.4849], ["Ta", "2b", 0.5, 0, 0.239], ["Ta", "4d", 0, 0.2424, 0.2409], ["Ta", "4e", 0.5, 0.2493, 0.4909], ["Sn", "2b", 0.5, 0, 0.7446]], "relaxed_in": "r²SCAN", "starting_structure": "a calculated one from the Alexandria database"}, "ground_state": {"method": "r²SCAN", "program": "dft", "energy_above_hull_meV_per_atom": 75, "magnetic_order": "ferromagnetic", "kind_of_order_is_decided_in_this_method": false}, "notes_on_the_results": {"notes": ["At Sn the calculation gives a contact hyperfine field of −3.4 T, counted as positive along the crystal's net spin moment.", "By Löwdin's projections, Sn's valence shell holds 1.28 s and 3.17 p electrons, of which the p orbital along the axis of Vzz holds 1.07 electrons, and the two across it 1.05 each on average. These counts move charge from anions to cations, so they compare only between sites with like neighbours, and to about 0.03 electron. In our tests an imbalance of under 0.2 electron followed the gradient poorly. In a few test crystals an s electron was worth about +3.6 mm/s of shift, and a p electron −0.4.", "The remaining notes are on the crystal's structure and ground state.", "The magnetic order is undecided, since the lowest states are too close to rank with confidence. DFT often gives a metal weak moments that the real one lacks, so this one's may not be real."]}, "run_times": {"this_property": ["r²SCAN single point with electric field gradients, 2 runs (8 atoms, spin-polarised): 88 s (1,300 k-points) and 96 s (2,592 k-points) on 16 vCPUs.", "r²SCAN single point (8 atoms, 640 k-points, spin-polarised): 39 s on 16 vCPUs (AMD EPYC).", "Together these used 59 vCPU-minutes."]}}